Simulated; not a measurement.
{"formula": "K3Ce3HfS8", "space_group": "R-3m", "property": "orbital make-up of the electronic states", "method": {"name": "r²SCAN+rVV10, with Löwdin's projections of the states", "program": "our DFT code", "known_error": "In our tests on 61 crystals, our DFT code and VASP agreed within 0.05 eV on a centre and 1 point on a share nine times in ten, but another choice of orbitals often changes a share by 10 to 60% of itself, and typically moves a centre by 0.1 eV, or by 0.3 for an early metal's d and 0.7 for a metal's p."}, "notes": ["Our DFT code projects the states on free atoms' orbitals, made orthogonal by Löwdin's method, and our own script averages over energy, so counts and shares are approximate.", "A shell's centre is the mean energy of the middle 80% of its filled states, over all its element's atoms, and its marks are the means around their 10% and 90% points. Its count includes its share of the bonds, so a formally empty shell has one too.", "Energies are from the valence-band top, and states are counted down to −12 eV, or −17 for K 3p, Ce 5d, Hf 5d and S 3p. A shell may have gaps between its marks, so its centre is a mean and needn't be a level. Weight in a distant band can pull a mark far out, and the centre too.", "The shares of the highest filled and the lowest empty state are means over any states that are degenerate with them. Those within 0.3 eV can differ, since a flatter band nearby can outweigh that state.", "The rest of the states lies in shells that aren't named, such as most elements' outer s, or in no orbital, as between the atoms. Most metals' empty p shells aren't projected on, so their neighbours' counts and shares take in part of that weight.", "The d shell of Ce is wide enough to take in part of the neighbours' states, so its weight in the filled states can be too high.", "These states are calculated without spin–orbit coupling, which would split Ce 4f and Hf 5d.", "The remaining notes are on the crystal's structure and ground state.", "r²SCAN leaves the 4f electron of trivalent Ce at the Fermi level, which can make an insulator a metal. A partly filled 4f shell has several states in r²SCAN, and a calculation can end in one that is up to 0.1 eV per atom above the lowest.", "Beside the open 4f shell of trivalent Ce, Eu or Yb, the gap in r²SCAN+rVV10 usually opens at the 4f levels, and was 4 to 8 times too narrow in our tests on five oxides.", "r²SCAN+rVV10 can choose the wrong magnetic order, or give one to a crystal that really has none."], "caution": "The crystal's structure or ground state is in some doubt; see the notes after the results.", "values": {"filled_shells": {"K 3p": {"electrons_per_atom": 6.0, "centre_eV": -14.45, "lower_mark_eV": -14.6, "upper_mark_eV": -14.2}, "Ce 5d": {"electrons_per_atom": 1.7, "centre_eV": null, "lower_mark_eV": null, "upper_mark_eV": -2.8}, "Ce 4f": {"electrons_per_atom": 1.2, "centre_eV": -0.32, "lower_mark_eV": -2.6, "upper_mark_eV": 0.0}, "Hf 5d": {"electrons_per_atom": 2.5, "centre_eV": null, "lower_mark_eV": null, "upper_mark_eV": -3.3}, "S 3p": {"electrons_per_atom": 4.8, "centre_eV": -3.23, "lower_mark_eV": -4.3, "upper_mark_eV": -2.2}}, "shares_within_0.3_eV_of_the_valence_band_top_percent": {"Ce 4f": 99, "Ce 5d": 1}, "shares_within_0.3_eV_of_the_conduction_band_bottom_percent": {"Ce 5d": 43, "Hf 5d": 24, "Ce 4f": 15, "S 3p": 10, "the rest": 9}, "shares_of_the_highest_filled_state_percent": {"Ce 4f": 100}, "shares_of_the_lowest_empty_state_percent": {"Ce 5d": 54, "Hf 5d": 25, "S 3p": 10, "the rest": 11}, "other_spins_edge_below_the_valence_band_top_eV": 0.03, "other_spins_edge_above_the_conduction_band_bottom_eV": 0.04, "top_and_bottom_have_opposite_spins": false}, "structure": {"cell": {"a": 8.198, "c": 22.058}, "sites": [["K", "9d", 0.5, 0, 0.5], ["Ce", "9e", 0.5, 0, 0], ["Hf", "3a", 0, 0, 0], ["S", "6c", 0, 0, 0.2629], ["S", "18h", 0.1515, 0.8485, 0.0652]], "relaxed_in": "r²SCAN+rVV10", "starting_structure": "a calculated one from the Alexandria database"}, "ground_state": {"method": "r²SCAN+rVV10", "program": "our DFT code", "energy_above_hull_meV_per_atom": 23, "magnetic_order": "ferrimagnetic", "kind_of_order_is_decided_in_this_method": false}, "notes_on_the_results": {"notes": ["Part of Ce 5d lies far down, among the s bands, which pull its lower mark down to −12.9 eV, and can pull its centre too, which comes out at −4.61 eV, so neither is given as a value.", "Part of Hf 5d lies far down, among the s bands, which pull its lower mark down to −11.9 eV, and can pull its centre too, which comes out at −4.62 eV, so neither is given as a value.", "The highest energy at which K 3p holds most of the states is −14.34 eV, and the next band begins 0.60 eV above that.", "The remaining notes are on the crystal's structure and ground state.", "The magnetic order is undecided, since the states that were compared may fill their orbitals differently."]}, "run_times": {"this_property": ["Our DFT code, r²SCAN+rVV10 single point with density of states (15 atoms, 5×5×5 k-mesh, 8×8×8 k-mesh for the density of states, spin-polarised): 2.0 min on 16 vCPUs (AMD EPYC)."]}}